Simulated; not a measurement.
{"formula": "LaWN3", "space_group": "P4mm", "property": "Bader charges", "method": {"name": "r²SCAN, with Bader's analysis of the density", "program": "our DFT code", "known_error": "In our tests on over 100 crystals, our DFT code's and VASP's mean charges of an element differed by 0.01 e in the median, and by about 0.3 e at most, in perchlorates, where our DFT code's match a calculation with all the electrons."}, "notes": ["Sites are numbered by element in the order of the structure's list, and are given only where an element's atoms differ by 0.05 e or more.", "A Bader charge is not an oxidation state: in a salt it's usually smaller, and in an alloy it also counts how the atoms share the space.", "Our own script averages the atoms' charges, and gives any maximum of the density on a bond between two like atoms of a non-metal or metalloid to those atoms.", "Electrons between the atoms, as in an electride, count as an atom's unless the density has a maximum there.", "The values leave out spin–orbit coupling."], "caution": "The crystal's structure or ground state is in some doubt; see the notes after the results.", "values": {"mean_charges_e": {"La": 2.01, "W": 2.58, "N": -1.53}, "charges_of_unlike_sites_e": {"N1": -1.48, "N2": -1.55}, "mean_basin_volumes_Å3": {"La": 18.4, "W": 9.9, "N": 13.0}}, "structure": {"cell": {"a": 3.908, "c": 4.402}, "sites": [["La", "1a", 0, 0, 0], ["W", "1b", 0.5, 0.5, 0.4649], ["N", "1b", 0.5, 0.5, 0.8723], ["N", "2c", 0.5, 0, 0.3683]], "relaxed_in": "r²SCAN", "starting_structure": "a calculated one from the Materials Project"}, "ground_state": {"method": "r²SCAN", "program": "our DFT code", "energy_above_hull_meV_per_atom": 18, "magnetic_order": "none"}, "notes_on_the_results": {"notes": ["The remaining notes are on the crystal's structure and ground state.", "The crystal lies 18 meV per atom above another structure of this formula, one from the Materials Project in space group R3c.", "The ground state's bands, in r²SCAN, touch or overlap only slightly, and that functional can close a real gap."]}, "run_times": {"this_property": ["Our DFT code, r²SCAN single point with Bader charges (5 atoms, 1,296 k-points): 19 s on 4 vCPUs (Intel Xeon)."]}}